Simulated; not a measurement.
{"formula": "AgMn2InS4", "space_group": "I-42m", "property": "phonon spectrum", "method": {"name": "harmonic phonons by finite displacements in r²SCAN", "program": "The DFT code for the forces and phonopy 4.13 for the interpolation, with our own scripts for the force constants and sums", "known_error": "In our tests of r²SCAN on magnetic insulators, mostly with a U, the highest optical frequency at Γ, without any longitudinal shift, was typically 1% from the measured one and at worst 35% (17 crystals), and the entropy, which lacks the spins' part, up to 22% too low (4)."}, "notes": ["The force constants are from frozen waves at 4 distinct wavevectors, on a superlattice that is at least 11 Å across.", "The LO–TO splitting is from Born charges and ε∞ found by perturbation theory with PBEsol+U, on the crystal as relaxed in PBEsol+U, with a U of 3.9 eV on Mn, so the longitudinal modes and the highest frequency are less sure than the rest.", "The optical frequencies at Γ are without the shift of the longitudinal modes.", "The sums over the modes are given whether or not the crystal survives to each temperature, and leave out anharmonicity, thermal expansion and the spins' part.", "An instability between the calculated wavevectors could be missed, as could a weak one to a uniform strain.", "The Debye temperature is that of a Debye spectrum with the same mean frequency, and can lie far from the usual one, which rests on the sound waves.", "The dispersion's lines are in the reciprocal axes of the conventional cell, and run from Γ up to the wave that doubles the primitive cell. A point with * is interpolated, which is least sure for the lowest branches, and can make a real mode imaginary. At ζ = 0 the longitudinal modes have their shift for that direction.", "Wavevectors q are in the reciprocal axes of the conventional cell.", "The remaining notes are on the crystal's structure and ground state.", "r²SCAN can choose the wrong magnetic order, or give one to a crystal that really has none."], "caution": "The crystal's structure or ground state is in some doubt; see the notes after the results.", "values": {"has_imaginary_modes": false, "highest_frequency_cm-1": 343, "optical_frequencies_at_gamma_cm-1": [51, 51, 57, 91, 91, 100, 161, 161, 168, 240, 247, 247, 249, 277, 290, 290, 305, 309, 310, 310, 320], "highest_longitudinal_frequency_at_gamma_cm-1": 343, "frequencies_at_zone_boundary_cm-1": {"q = (1/2, 1/2, 0)": [37, 41, 42, 52, 60, 68, 71, 85, 133, 144, 156, 174, 226, 237, 246, 267, 288, 292, 296, 305, 310, 311, 318, 320], "q = (0, 0, 1)": [40, 40, 48, 64, 64, 70, 70, 89, 101, 139, 166, 166, 234, 251, 251, 273, 288, 292, 295, 295, 304, 304, 326, 332], "q = (1/2, 0, 1/2)": [41, 43, 50, 59, 67, 73, 95, 96, 128, 131, 155, 162, 228, 242, 245, 258, 292, 294, 299, 304, 315, 315, 318, 323]}, "dispersion_cm-1": {"(ζ, 0, 0)": {"ζ = 0": [0, 0, 0, 51, 51, 57, 91, 91, 100, 161, 162, 168, 240, 247, 249, 255, 277, 290, 305, 309, 309, 310, 320, 330], "ζ = 1/4*": [30, 31, 49, 51, 61, 62, 86, 92, 101, 153, 160, 168, 239, 244, 245, 255, 284, 291, 302, 310, 310, 314, 318, 328], "ζ = 1/2*": [40, 48, 49, 56, 70, 70, 92, 98, 121, 139, 152, 162, 230, 238, 250, 256, 292, 294, 298, 311, 312, 315, 316, 323], "ζ = 3/4*": [41, 44, 50, 64, 66, 69, 83, 89, 116, 142, 157, 164, 230, 240, 253, 265, 293, 295, 296, 302, 306, 309, 324, 327], "ζ = 1": [40, 40, 48, 64, 64, 70, 70, 89, 101, 139, 166, 166, 234, 251, 251, 273, 288, 292, 295, 295, 304, 304, 326, 332]}, "(ζ, ζ, 0)": {"ζ = 0": [0, 0, 0, 51, 51, 57, 91, 91, 100, 161, 162, 168, 240, 247, 249, 255, 277, 290, 305, 309, 309, 310, 320, 330], "ζ = 1/8*": [18, 26, 40, 51, 54, 60, 87, 92, 101, 157, 160, 170, 241, 243, 247, 256, 281, 290, 304, 307, 311, 313, 319, 329], "ζ = 1/4*": [30, 44, 47, 52, 62, 78, 79, 97, 102, 147, 156, 172, 238, 239, 245, 258, 286, 290, 302, 307, 311, 313, 317, 326], "ζ = 3/8*": [38, 42, 43, 52, 69, 70, 77, 83, 123, 143, 155, 174, 231, 237, 246, 263, 287, 292, 298, 306, 311, 311, 318, 322], "ζ = 1/2": [37, 41, 42, 52, 60, 68, 71, 85, 133, 144, 156, 174, 226, 237, 246, 267, 288, 292, 296, 305, 310, 311, 318, 320]}, "(0, 0, ζ)": {"ζ = 0": [0, 0, 0, 51, 51, 57, 91, 91, 100, 161, 161, 170, 247, 247, 249, 267, 277, 290, 290, 305, 309, 310, 310, 343], "ζ = 1/4*": [16, 16, 32, 52, 52, 57, 89, 89, 98, 162, 162, 167, 246, 248, 248, 268, 278, 291, 291, 304, 309, 309, 311, 342], "ζ = 1/2*": [29, 29, 50, 55, 55, 66, 83, 83, 95, 159, 164, 164, 240, 249, 249, 271, 280, 292, 292, 301, 307, 307, 316, 339], "ζ = 3/4*": [37, 37, 49, 60, 60, 75, 75, 89, 91, 147, 166, 166, 236, 250, 250, 273, 284, 294, 294, 296, 305, 305, 322, 335], "ζ = 1": [40, 40, 48, 64, 64, 70, 70, 89, 101, 139, 166, 166, 234, 251, 251, 273, 288, 292, 295, 295, 304, 304, 326, 332]}}, "density_of_states": {"bin_width_cm-1": 20, "percent_of_modes": [0, 5, 12, 10, 7, 2, 3, 7, 5, 0, 0, 7, 7, 3, 12, 16, 5, 0]}, "mean_frequency_cm-1": 188, "mean_frequency_by_element_cm-1": {"Ag": 69, "Mn": 160, "In": 123, "S": 248}, "debye_temperature_of_the_mean_frequency_K": 360, "widest_gap_cm-1": 52, "branch_groups": [{"branches": 12, "range_cm-1": [0, 174], "kinetic_energy_percent": {"Mn": 35, "Ag": 24, "In": 21, "S": 20}}, {"branches": 12, "range_cm-1": [226, 343], "kinetic_energy_percent": {"S": 80, "Mn": 15}}], "zero_point_energy_meV_per_atom": 34.9, "vibrational_free_energy_meV_per_atom": {"50 K": 34, "100 K": 29, "200 K": 9, "298 K": -22, "600 K": -157, "1000 K": -396}, "vibrational_entropy_J_per_K_mol_atoms": {"50 K": 5.5, "100 K": 13.0, "200 K": 25.4, "298 K": 34.2, "600 K": 50.8, "1000 K": 63.4}, "isochoric_heat_capacity_J_per_K_mol_atoms": {"50 K": 7.9, "100 K": 14.3, "200 K": 20.8, "298 K": 22.9, "600 K": 24.4, "1000 K": 24.7}, "isochoric_specific_heat_at_298_K_J_per_g_K": 0.397, "mean_on_site_force_constant_N_per_m": {"Ag": 46, "Mn": 108, "In": 159, "S": 129}, "rms_displacement_along_one_axis_at_298_K_Å": {"Ag": 0.171, "Mn": 0.124, "In": 0.118, "S": 0.119}, "rms_displacement_along_one_axis_at_0_K_Å": {"Ag": 0.055, "Mn": 0.052, "In": 0.043, "S": 0.054}, "rms_displacement_by_axis_at_298_K_Å": {"Ag": {"c": 0.175, "perpendicular to c": 0.169}, "Mn": {"c": 0.125, "perpendicular to c": 0.124}, "In": {"c": 0.112, "perpendicular to c": 0.12}, "S": {"c": 0.12, "perpendicular to c": 0.118}}}, "structure": {"cell": {"a": 5.713, "c": 11.222}, "sites": [["Ag", "2a", 0, 0, 0], ["Mn", "4d", 0, 0.5, 0.25], ["In", "2b", 0, 0, 0.5], ["S", "8i", 0.2442, 0.2442, 0.367]], "relaxed_in": "r²SCAN", "starting_structure": "a calculated one from the Alexandria database"}, "ground_state": {"method": "r²SCAN", "program": "dft", "energy_above_hull_meV_per_atom": 3, "magnetic_order": "antiferromagnetic"}, "notes_on_the_results": {"notes": ["The zone's boundary is listed only where a wave doubles the cell. The softest mode there has 67% of its kinetic energy on Ag, 19% on In and 14% on S, and moves the atoms mostly perpendicular to c. Ag moves furthest.", "The forces are those of its calculated antiferromagnetic order at 0 K.", "The remaining notes are on the crystal's structure and ground state.", "Without a U, the gap in r²SCAN of a compound with moments on an open d shell can be several times too narrow."]}, "run_times": {"this_property": ["r²SCAN single point (8 atoms, 128 k-points, spin-polarised): 34 s on 4 vCPUs (AMD EPYC).", "r²SCAN single point, 34 runs (spin-polarised): from 9 s (8 atoms, 128 k-points) to 61 s (16 atoms, 64 k-points) on 16 vCPUs, summing to 14 min.", "PBEsol+U single point, 2 runs (8 atoms, spin-polarised): 12 s (75 k-points) and 26 s (200 k-points) on 4 vCPUs (AMD EPYC).", "PBEsol+U relaxation (8 atoms, 75 k-points, spin-polarised, 4 steps): 15 s on 4 vCPUs (AMD EPYC).", "PBEsol+U single point with band energies, 2 runs (8 atoms, 200 k-points, spin-polarised): 14 s (bands at 3 k-points) and 37 s (bands at 49 k-points) on 4 vCPUs (AMD EPYC).", "PBEsol+U DFPT permittivity and Born charges with their ground state (8 atoms, 147 k-points, further k-points of its own for the field's response, spin-polarised): 41 s on 16 vCPUs (Intel Xeon).", "phonopy, phonon spectrum and thermal properties from given force constants (8 atoms): 2 s on 4 vCPUs (AMD EPYC).", "phonopy, phonon density of states from given force constants (8 atoms): 2 s on 4 vCPUs (AMD EPYC).", "phonopy, phonon dispersion from given force constants (8 atoms): 1 s on 4 vCPUs (AMD EPYC).", "Together these used 4.2 vCPU-hours."]}}